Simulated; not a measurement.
{"formula": "In2Ga3As3S3", "space_group": "Pmm2", "property": "band gap under pressure", "method": {"name": "r²SCAN+rVV10, from cells of slightly less and more volume with the shape and atoms relaxed, at 0 K", "program": "dft", "known_error": "In our tests of r²SCAN on nine mostly stiff crystals without moments, the gap's dE/d ln V was on average 1.0 eV from the measured one and its dE/dP 7 meV per GPa, though a soft crystal's error per GPa can be many times that."}, "notes": ["The remaining notes are on the crystal's structure and ground state.", "The gap in r²SCAN+rVV10 is typically 20 to 30% too narrow, by our tests."], "caution": "Some of these results are doubtful; see the notes after them.", "structure": {"cell": {"a": 3.981, "b": 12.082, "c": 5.595}, "sites": [["In", "2g", 0, 0.3412, 0], ["Ga", "1a", 0, 0, 0.0314], ["Ga", "2h", 0.5, 0.1656, 0.5267], ["As", "1c", 0.5, 0, 0.7796], ["As", "2g", 0, 0.1656, 0.2763], ["S", "1b", 0, 0.5, 0.2558], ["S", "2h", 0.5, 0.3339, 0.7208]], "relaxed_in": "r²SCAN+rVV10", "starting_structure": "a calculated one, made by putting other elements into a structure from the Materials Project or the Crystallography Open Database and relaxing it with the learned potential PET-OMat"}, "values": {"gap_slope_with_pressure_meV_per_GPa": null, "gap_slope_with_log_volume_eV": null, "least_direct_gap_slope_with_log_volume_eV": null, "hydrostatic_bulk_modulus_GPa": 45.3}, "ground_state": {"method": "r²SCAN+rVV10", "program": "dft", "energy_above_hull_meV_per_atom": 35, "band_gap_eV": 1.26, "magnetic_order": "none"}, "notes_on_the_results": {"notes": ["With 2% less and more volume (steps of 0.02 in ln V), and the shape and atoms relaxed, the pressure changes by +0.95 and −0.87 GPa, which is a bulk modulus of 45.3 GPa. Each 1% of volume changes a by 0.26%, b by 0.35% and c by 0.39%.", "The r²SCAN+rVV10 gap changes by +55 meV when squeezed and by −64 meV when stretched. Those make no single slope. The squeezed side alone gives a dE/d ln V of −2.77 eV and the stretched side −3.20, and neither counts as a result.", "The least direct gap changes by +55 meV when squeezed and by −64 meV when stretched. Those make no single slope. The squeezed side alone gives a dE/d ln V of −2.77 eV and the stretched side −3.20, and neither counts as a result."]}, "run_times": {"this_property": ["r²SCAN+rVV10 relaxation in a fixed cell, 8 runs (11 atoms, 140 k-points): from 11 s (3 steps) to 42 s (5 steps) on 16 vCPUs (AMD EPYC), summing to 3.6 min.", "r²SCAN+rVV10 single point with band energies, 3 runs (11 atoms, 32 k-points, bands at 32 k-points): 19 to 21 s each on 4 vCPUs (AMD EPYC), summing to 60 s.", "Together these used 62 vCPU-minutes."]}}